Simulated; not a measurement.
{"material": "amorphous Ge₂₇Si₂₄Se₂₆Te₂₃", "nominal_atomic_percent": {"Ge": 27.0, "Se": 26.0, "Si": 24.0, "Te": 23.0}, "how_its_cells_were_made": "A learned potential (a NEP) cooled 6 melts of about 100 atoms (starting temperature 1200 K) at 0.7 K/ps, under 0.3 GPa, and another, PET-MAD, annealed them. VASP, in r²SCAN+rVV10 without spin, then relaxed each glass's atoms and volume at 0 K. The melts were cooled under a load, which was chosen to bring six trial glasses near their measured densities. So fast a quench leaves more disorder than a real glass has, and the composition may really crystallise or unmix.", "cell": "Number 4 of 6. One cell's values scatter about the glass's.", "atoms_in_the_cell": {"Ge": 27, "Se": 26, "Si": 24, "Te": 23}, "structure": {"method": "A learned potential's quench, last relaxed in r²SCAN+rVV10 by our DFT code.", "cubic_cell_side_angstrom": 14.09, "positions_angstrom": {"Ge": [[6.53, 9.01, 2.6], [0.42, 8.07, 11.04], [8.06, 12.35, 12.3], [9.9, 3.7, 2.35], [1.19, 0.26, 7.46], [13.69, 12.98, 11.3], [11.57, 0.75, 4.52], [10.05, 12.07, 9.42], [11.53, 0.45, 7.05], [8.07, 7.98, 10.52], [13.55, 13.08, 1.11], [4.64, 10.66, 2.76], [10.93, 0.9, 12.48], [2.26, 6.77, 9.83], [4.76, 10.9, 9.32], [8.29, 5.17, 12.42], [13.68, 1.76, 3.75], [11.94, 4.72, 1.07], [12.53, 11.57, 9.59], [9.31, 1.72, 3.96], [2.04, 12.33, 11.12], [4.62, 5.19, 11.93], [1.87, 2.82, 0.39], [12.91, 6.55, 2.56], [2.28, 6.73, 7.31], [11.68, 13.04, 2.79], [2.67, 0.47, 5.5]], "Se": [[9.38, 14.0, 10.71], [8.81, 2.36, 6.41], [5.88, 13.47, 11.92], [0.55, 7.13, 4.12], [4.56, 10.21, 12.85], [7.64, 7.26, 8.22], [10.74, 7.95, 10.53], [3.99, 7.66, 4.03], [6.54, 0.56, 8.72], [9.98, 4.15, 10.88], [7.15, 5.65, 4.7], [3.95, 3.28, 7.5], [5.64, 5.87, 1.04], [5.69, 2.52, 2.89], [6.23, 4.34, 10.15], [10.63, 5.67, 7.38], [13.03, 8.61, 7.38], [2.22, 4.38, 2.3], [2.64, 7.18, 13.68], [2.43, 4.62, 10.86], [4.53, 7.67, 10.13], [6.49, 13.87, 4.98], [0.83, 10.14, 12.43], [2.25, 10.37, 8.97], [9.39, 12.82, 1.9], [1.91, 10.45, 5.38]], "Si": [[4.12, 11.08, 5.12], [12.73, 9.08, 9.61], [0.47, 5.7, 5.89], [4.53, 13.21, 5.99], [4.84, 5.78, 4.79], [12.18, 12.98, 13.17], [10.93, 5.77, 9.66], [0.7, 3.39, 5.31], [10.21, 9.74, 3.17], [2.7, 9.13, 7.09], [5.75, 6.14, 8.87], [6.08, 3.63, 0.95], [4.76, 13.2, 8.34], [7.06, 6.66, 2.66], [4.62, 12.45, 13.5], [9.69, 10.71, 1.08], [12.85, 6.29, 7.4], [0.38, 7.07, 13.26], [7.74, 0.42, 6.8], [2.97, 2.8, 5.48], [4.33, 5.51, 7.06], [9.21, 6.03, 2.11], [2.6, 9.49, 13.74], [3.99, 3.85, 3.66]], "Te": [[13.08, 1.4, 10.91], [2.17, 10.21, 2.0], [2.42, 13.6, 13.45], [10.66, 7.27, 3.86], [13.84, 2.45, 7.5], [8.44, 2.91, 0.18], [2.84, 0.45, 9.48], [13.3, 8.52, 0.91], [13.21, 1.72, 1.11], [8.06, 10.04, 4.46], [13.4, 5.36, 9.7], [13.89, 4.58, 13.29], [9.48, 12.55, 6.86], [7.83, 10.7, 9.99], [11.08, 10.69, 13.06], [1.37, 13.85, 3.44], [12.24, 10.76, 4.12], [10.27, 6.59, 13.99], [4.68, 2.71, 13.21], [5.25, 9.56, 6.88], [7.7, 9.5, 0.22], [5.63, 12.81, 1.68], [13.41, 12.42, 7.17]]}}, "density": {"method": "The volume that VASP's r²SCAN+rVV10 gave after the learned potential's quench.", "known_error": "It was about 4% under the measured density in 32 chalcogenide glasses and films.", "g_per_cm3": 4.53}, "thermal_conductivity": {"method": "Calculated by the harmonic theory of Allen and Feldman, in r²SCAN+rVV10 without spin, by our plane-wave PAW DFT code. That relaxed the cell's atoms again at its volume, to 0.003 eV/Å, and found its force constants by perturbation theory, at 300 eV and Γ. They were interpolated to 4×4×4 wavevectors. The long-ranged forces of the Born charges are left out in this cell, where the filled and empty levels at that k-point, which may be a defect's, lie within 0.5 eV, and the levels there are smeared by 0.05 eV. A mode's diffusivity sums its couplings to the others by the heat flux, and we gave that sum's delta function a Gaussian's standard deviation of 0.44 meV, which is four spacings of the lower half of the modes. The modes have Bose–Einstein statistics, and the structure is frozen at every temperature. Anharmonicity, the long free paths of sound waves, any electrons' heat and a film's interfaces are left out.", "known_error": "It usually reads low, and it failed its check on changes. For about 35 chalcogenide glasses and films at room temperature, it gave a median of about 0.75 of the measured value, and 0.6 to 1.15 for eight in ten. Most bulk selenides read about 0.7, as did Ge₂Sb₂Te₅, the best-measured film, while one laboratory's films and two Te-rich glasses mostly read high. It followed the changes among bulk Ge–Ga–Se glasses, but among like tellurides it did worse than assuming none. Other temperatures are unchecked, and many such glasses soften or crystallise below 600 K.", "at_300_k_w_per_m_k": 0.179, "along_x_y_and_z_at_300_k_w_per_m_k": [0.203, 0.156, 0.177], "by_temperature_w_per_m_k": {"100 K": 0.159, "150 K": 0.17, "200 K": 0.175, "250 K": 0.177, "300 K": 0.179, "400 K": 0.18, "500 K": 0.181, "600 K": 0.181}}, "run_times": ["r²SCAN+rVV10 relaxation, perturbation theory and Allen–Feldman sums in our DFT code (100 atoms): 881 s on 16 vCPUs (AMD EPYC)."]}